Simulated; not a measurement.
{"formula": "Cu2Mn2O7", "space_group": "Fdd2", "property": "a calculation that gave no result", "of": {"calculation": "magnetocrystalline anisotropy", "settings": {"functional": "r2SCAN", "self-consistent": false}}, "method": {"name": "magnetocrystalline anisotropy, for the crystal as relaxed in r²SCAN+U (U = 3 eV on Cu and 1.7 eV on Mn)", "program": "dft"}, "notes": ["The remaining notes are on the crystal's structure and ground state.", "A non-collinear magnetic order, of which none was calculated, may be lower.", "In our tests on ten oxides and oxychlorides of divalent Cu, the gap in r²SCAN with a U missed measured ones by 0.4 eV on average, and was from 1.0 too narrow to 0.4 too wide.", "r²SCAN+U can choose the wrong magnetic order, or give one to a crystal that really has none.", "Where Cu is beyond divalent, the gap and the moments can be false: r²SCAN with a U gave both to LaCuO₃, whose films are paramagnetic metals (Wang et al., arXiv:2504.07369, 2025)."], "structure": {"cell": {"a": 7.986, "b": 20.186, "c": 6.444}, "sites": [["Cu", "16b", 0.0953, 0.0805, 0], ["Mn", "16b", 0.1004, 0.3027, 0.7388], ["O", "8a", 0, 0, 0.3797], ["O", "16b", 0.0692, 0.2424, 0.2692], ["O", "16b", 0.0893, 0.3554, 0.5285], ["O", "16b", 0.0664, 0.0861, 0.7019]], "relaxed_in": "r²SCAN+U (U = 3 eV on Cu and 1.7 eV on Mn)", "starting_structure": "a guess, made by putting other elements into another crystal's structure, and relaxing or resizing it with learned potentials"}, "ground_state": {"method": "r²SCAN+U", "program": "dft", "energy_above_hull_meV_per_atom": 228, "magnetic_order": "ferrimagnetic"}, "notes_on_the_results": {"notes": ["The anisotropy is not settled, since the spins' response to spin–orbit coupling comes out unstable. An unstable response may be the method's fault, or the calculated collinear order may be no minimum."]}, "run_times": {"this_calculation": ["r²SCAN single point with force-theorem magnetic anisotropy, stopped by an error, 3 runs (22 atoms, 72 k-points, spin-polarised): 81 s to 2.4 min each on 16 vCPUs (AMD EPYC), summing to 5.1 min."]}}